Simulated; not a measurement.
{"formula": "RhSb3", "space_group": "Im-3", "property": "relaxed structure and ground state", "method": {"name": "PBE0", "program": "dft", "in_general": "The crystal is relaxed with density functional theory in a plane-wave PAW code, using PBE0, a hybrid functional with a quarter of exact exchange, with spin. DFT starts from a learned potential's guess (PET-MAD or PET-OMat) where that lies near the starting structure, and from the starting structure too where the guess goes far. A few collinear magnetic orders are tried wherever a moment survives, and the relaxation keeps the starting symmetry unless such an order lowers it. All this is at 0 K, for perfectly ordered crystals, without zero-point energy, spin–orbit coupling, a Hubbard U or long-range dispersion forces. Here r²SCAN relaxes each crystal first and searches its magnetic orders. PBE0 then relaxes it again on a coarser k-mesh, and its energy is corrected to the usual mesh by the change that r²SCAN shows between the two. In HSE06, where we tested it, that leaves an error of about 2 meV per atom in an insulator, and up to 20 in a metal. Where both functionals give a crystal no moments and a gap of over 0.15 eV, and r²SCAN shows that the coarser mesh displaces its structure, that is corrected in the same way."}, "values": {"volume_Å3_per_atom": 24.71, "density_g_per_cm3": 7.87, "formation_energy_eV_per_atom": -0.598, "band_gap_eV": 0.74, "least_direct_gap_eV": 0.74, "magnetic_order": "none"}, "structure": {"cell": {"a": 9.247}, "sites": [["Rh", "8c", 0.25, 0.25, 0.25], ["Sb", "24g", 0, 0.1542, 0.3403]], "relaxed_in": "PBE0", "starting_structure": "a measured one from the Crystallography Open Database", "before_relaxation": {"space_group": "Im-3", "cell": {"a": 9.232}, "sites": [["Rh", "8c", 0.25, 0.25, 0.25], ["Sb", "24g", 0, 0.1517, 0.342]]}}, "measured": ["Measured at an unlisted temperature: a = 9.232 Å (Acta Chemica Scandinavica A 28, 99, 1974; COD 9015265). The relaxed volume is 0.5% larger. In the measured cell, the relaxed fractional coordinates put every atom within 0.03 Å of its measured place."], "notes_on_the_results": {"notes": ["Relaxed RhSb₃: space group Im-3, 16 atoms in the primitive cell, 24.71 Å³ per atom, 7.87 g/cm³", "Neighbours: Rh has 6 Sb at 2.61 Å [octahedron, angles 85 to 95°]. Sb has 2 Rh at 2.61 Å and 2 Sb at 2.85 and 2.95 Å.", "Formation energy: −0.598 eV per atom, from fcc Rh (space group Fm-3m) and rhombohedral Sb (space group R-3m).", "Magnetism: no moments. No lower state with moments came from a search in r²SCAN, or from a start with high spins in PBE0.", "r²SCAN had relaxed the crystal to 25.23 Å³ per atom.", "Band gap (PBE0): 0.74 eV, direct, at Γ. On this structure r²SCAN has no gap."]}, "run_times": {"this_calculation": ["r²SCAN single point, 6 runs (16 atoms): from 6 s (3×3×3 k-mesh) to 16 s (6×6×6 k-mesh) on 4 vCPUs (AMD EPYC), summing to 68 s.", "r²SCAN relaxation (16 atoms, 5×5×5 k-mesh, 5 steps): 9 s on 16 vCPUs (Intel Xeon).", "PBE0 single point, 3 runs (16 atoms): from 25 s (3×3×3 k-mesh) to 1.7 min (3×3×3 k-mesh, spin-polarised) on 16 vCPUs, summing to 3.6 min.", "PBE0 single point (16 atoms, 3×3×3 k-mesh, spin-polarised): 3.2 min on 16 vCPUs (Intel Xeon).", "PBE0 relaxation (16 atoms, 3×3×3 k-mesh, 5 steps): 57 s on 16 vCPUs (AMD EPYC).", "r²SCAN single point with band energies, 2 runs (16 atoms, 5×5×5 k-mesh): 9 s (bands at 35 k-points) and 23 s (bands at 133 k-points) on 16 vCPUs (AMD EPYC).", "r²SCAN single point with band energies (16 atoms, 5×5×5 k-mesh, bands at 2 k-points): 15 s on 4 vCPUs (AMD EPYC).", "PBE0 single point with band energies, 2 runs (16 atoms, 32 k-points): 45 s (bands at 2 k-points) and 75 s (bands at 1 k-point) on 16 vCPUs (AMD EPYC).", "Together these used 2.9 vCPU-hours."]}}